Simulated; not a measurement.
{"formula": "CaRh4Si3", "space_group": "P4/mmm", "property": "electric field gradients and quadrupole couplings", "method": {"name": "r²SCAN", "program": "dft", "known_error": "In our tests on 74 crystals, 83 quadrupole couplings of various elements lay typically 10% from the measured ones, and within 25% four times in five, though small ones can be far off."}, "notes": ["The gradients are for atoms at rest. Vzz is the tensor's principal value of largest size. A coupling is the size of eQVzz/h, for the isotope's tabulated quadrupole moment Q (Stone, IAEA, INDC(NDS)-0833, 2021). A site's number counts its element's sites in the structure's order."], "caution": "Some of these results are doubtful; see the notes after them.", "structure": {"cell": {"a": 4.025, "c": 7.77}, "sites": [["Ca", "1a", 0, 0, 0], ["Rh", "4i", 0, 0.5, 0.3185], ["Si", "1b", 0, 0, 0.5], ["Si", "2h", 0.5, 0.5, 0.1658]], "relaxed_in": "r²SCAN", "starting_structure": "a calculated one from the Alexandria database"}, "values": {"sites": {"Ca": {"Vzz_1e21_V_per_m2": -2.64, "asymmetry": 0.0, "Vzz_axis": "along c", "isotope": "43Ca", "quadrupole_coupling_size_MHz": 2.61, "highest_NQR_line_MHz": 0.559}, "Rh": {"Vzz_1e21_V_per_m2": -1.69, "asymmetry": 0.62}, "Si1": {"Vzz_1e21_V_per_m2": -0.03}, "Si2": {"Vzz_1e21_V_per_m2": 1.48, "asymmetry": 0.0}}}, "ground_state": {"method": "r²SCAN", "program": "dft", "energy_above_hull_meV_per_atom": 39, "magnetic_order": "none"}, "notes_on_the_results": {"notes": ["At Rh, Si1 and Si2, a coarser mesh of k-points may change the gradient by up to a quarter, or by 0.04 × 10²¹ V/m² where it is small.", "At Si1 the asymmetry comes out as 0.00. Only Vzz is given as a value, and it shows only that the gradient is near zero, since in a metal so small a one may be mostly the k-mesh's noise."]}, "run_times": {"this_property": ["r²SCAN single point with electric field gradients (8 atoms, 3,150 k-points): 7 s on 16 vCPUs (AMD EPYC).", "r²SCAN single point with electric field gradients (8 atoms, 1,452 k-points): 18 s on 4 vCPUs (AMD EPYC).", "Together these used 3.1 vCPU-minutes."]}}